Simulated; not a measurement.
{"formula": "Tl2NpSnS4", "space_group": "P2/m", "property": "electric field gradients and quadrupole couplings", "method": {"name": "r²SCAN+rVV10", "program": "dft", "known_error": "In our tests on 74 crystals, none a known magnet or with a U, 83 quadrupole couplings lay typically 10% from the measured ones, but small ones can be far off, and in four salts with nearly degenerate d orbitals Fe's Mössbauer splittings were mostly 1.6 to 3 times too large."}, "notes": ["The gradients are for atoms at rest. Vzz is the tensor's principal value of largest size. A coupling is the size of eQVzz/h, for the isotope's tabulated quadrupole moment Q (Stone, IAEA, INDC(NDS)-0833, 2021). A site's number counts its element's sites in the structure's order.", "Spin–orbit coupling is left out, which can move the gradients at and beside Tl, Np and Sn. In our tests it moved some heavy elements' by next to nothing, and Bi's in Bi₂Se₃ by over half.", "We haven't compared a gradient at Tl1 and Tl2 with measurement, so the known error doesn't cover it.", "The gradients are those of the magnetic state, whose order, uneven filling of the orbitals or slight distortion can give a site a gradient or an asymmetry that the structure's symmetry forbids. Where it makes a site's atoms differ, the largest is given. An NQR line leaves out the hyperfine field of that order, which would split it.", "The remaining notes are on the crystal's structure and ground state.", "A partly filled 5f shell has several states in r²SCAN, and a calculation can end in one that is up to 0.1 eV per atom above the lowest, with another gap and another ranking of the magnetic orders.", "The ground state's moments on neptunium are the spins alone, without the orbital moments that spin–orbit coupling brings. The real moments on neptunium, and their order, may be quite different, or they may vanish.", "r²SCAN puts the filled 5f levels of neptunium too high and the empty ones too low, so the real gap may be much wider than r²SCAN's.", "r²SCAN+rVV10 can choose the wrong magnetic order, or give one to a crystal that really has none."], "structure": {"cell": {"a": 7.178, "b": 4.073, "c": 7.619, "beta": 107.32}, "sites": [["Tl", "1a", 0, 0, 0], ["Tl", "1e", 0.5, 0.5, 0], ["Np", "1f", 0, 0.5, 0.5], ["Sn", "1g", 0.5, 0, 0.5], ["S", "2m", 0.2213, 0, 0.7001], ["S", "2n", 0.2454, 0.5, 0.298]], "relaxed_in": "r²SCAN+rVV10", "starting_structure": "a calculated one from the Alexandria database"}, "values": {"sites": {"Tl1": {"Vzz_1e21_V_per_m2": -7.4, "asymmetry": 0.31}, "Tl2": {"Vzz_1e21_V_per_m2": -4.81, "asymmetry": 0.2}, "Np": {"Vzz_1e21_V_per_m2": null}, "Sn": {"Vzz_1e21_V_per_m2": 1.53, "asymmetry": 0.56}, "S1": {"Vzz_1e21_V_per_m2": 2.97, "asymmetry": 0.41, "Vzz_axis": "towards a neighbouring Sn", "isotope": "33S", "quadrupole_coupling_size_MHz": 4.99, "highest_NQR_line_MHz": 2.56}, "S2": {"Vzz_1e21_V_per_m2": -2.95, "asymmetry": 0.12, "Vzz_axis": "towards a neighbouring Np", "isotope": "33S", "quadrupole_coupling_size_MHz": 4.96, "highest_NQR_line_MHz": 2.48}}}, "ground_state": {"method": "r²SCAN+rVV10", "program": "dft", "energy_above_hull_meV_per_atom": 36, "magnetic_order": "antiferromagnetic"}, "notes_on_the_results": {"notes": ["In 10²¹ V/m², Vzz comes out as +14.7 (asymmetry 0.48) at Np. That isn't given as a value, since the f shell may be partly filled, and this calculation can't be relied on for which of its orbitals are filled.", "By Löwdin's projections, S1's p orbital along the axis of Vzz holds 1.49 electrons, and the two across it 1.54 each on average; S2's p orbital along the axis of Vzz holds 1.54 electrons, and the two across it 1.51 each on average. These counts move charge from anions to cations, so they compare only between sites with like neighbours, and to about 0.03 electron. In our tests an imbalance of under 0.2 electron followed the gradient poorly."]}, "run_times": {"this_property": ["r²SCAN+rVV10 single point with electric field gradients (16 atoms, 100 k-points, spin-polarised): 66 s on 16 vCPUs (Intel Xeon).", "r²SCAN+rVV10 single point (16 atoms, 100 k-points, spin-polarised): 83 s on 16 vCPUs (Intel Xeon).", "Together these used 40 vCPU-minutes."]}}